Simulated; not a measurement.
{"formula": "PF5", "space_group": "I4/m", "property": "large polarons", "method": {"name": "r²SCAN+rVV10, by Fröhlich's model and Feynman's solution of it, from the band masses, the Born charges and the vibrations at Γ, with the response to a field in r²SCAN", "program": "dft", "known_error": "In our tests on six simple semiconductors and halides, the electrons' coupling lay within 20% of the value that follows from measurements in five (listed by Devreese, arXiv:cond-mat/0004497) and was half of it in CuCl (whose measured phonon we took from memory), and holes, edges of d or f bands and compounds of Pb, Bi or Po weren't tested."}, "notes": ["Masses are in electron masses, at the polar phonons' energy from each band edge, and α is the Fröhlich coupling. The model leaves out short-range forces, which can trap a carrier whatever its α.", "Here k is in the reciprocal vectors of the cell that is given.", "The remaining notes are on the crystal's structure and ground state.", "The gap of a halide in r²SCAN+rVV10 is typically 25 to 35% too narrow, by our tests."], "caution": "Some of these results are doubtful; see the notes after them.", "values": {"electron_frohlich_coupling": null, "electron_polaron_binding_meV": null, "electron_polaron_mass_m_e": null, "hole_frohlich_coupling": null, "hole_polaron_binding_meV": null, "hole_polaron_mass_m_e": null, "mean_longitudinal_polar_phonon_meV": null}, "structure": {"cell": {"a": 6.125, "c": 3.584}, "sites": [["P", "2a", 0, 0, 0], ["F", "2b", 0, 0, 0.5], ["F", "8h", 0.0617, 0.2473, 0]], "relaxed_in": "r²SCAN+rVV10", "starting_structure": "a guess, made by putting other elements into another crystal's structure, and relaxing or resizing it with learned potentials"}, "ground_state": {"method": "r²SCAN+rVV10", "program": "dft", "energy_above_hull_meV_per_atom": 131, "magnetic_order": "none"}, "notes_on_the_results": {"notes": ["A vibration at Γ is imaginary, at 400i cm⁻¹, so the crystal would distort. That vibration's kinetic energy is 67% P and 33% F.", "ε∞ is 1.97. What follows is for the undistorted crystal, and leaves out any vibration that stays imaginary with the long wave's own field. By the others, 1/ε∞ − 1/ε₀, as a mean over directions, is 0.854, which is over 1/ε∞, as it can be only in an unstable crystal. The longitudinal polar modes that screen most lie between 6 and 74 meV. One mean stands for them only roughly. Of all this, only ε∞ counts as a value.", "Electrons, at Γ: the conductivity mass is 0.87, and α uses ⟨√m⟩² = 0.88. Summed over the polar modes, α is 20.48, and with a mean phonon of 24 meV the length √(ħ/2mω) is 13.3 Å. The polaron is bound by 1150 meV, and its mass is 4200. With the band's anisotropy, the coupling is taken to add to the polaron's mass as α = 22.74 would in a round band. The polaron's binding and mass are unsure, since so strongly coupled a carrier may well trap itself and hop, which a large polaron's model doesn't describe. None of these numbers for the electrons counts as a value, since the crystal would distort.", "Holes, at a point near k = (0.71, 0.25, 0.03): the conductivity mass is 36, and α uses ⟨√m⟩² = 44. Summed over the polar modes, α is 152.01, and with a mean phonon of 25 meV the length √(ħ/2mω) is 1.9 Å. The polaron is bound by 61800 meV, and its mass is 810000000. With the band's anisotropy, the coupling is taken to add to the polaron's mass as α = 182.87 would in a round band. By direction and band, the masses run from about 18 to 93 or more, so one mass stands for them only roughly. The polaron's binding and mass are unsure, since so strongly coupled a carrier may well trap itself and hop, which a large polaron's model doesn't describe. None of these numbers for the holes counts as a value, since the crystal would distort.", "The remaining notes are on the crystal's structure and ground state.", "The crystal lies 131 meV per atom above another structure of this formula, one from the Materials Project in space group P6_3/mmc, made of separate PF₅ molecules."]}, "run_times": {"this_property": ["r²SCAN+rVV10 finite-difference Γ-point phonons with their ground state (6 atoms, 160 k-points): 7 s on 16 vCPUs (AMD EPYC).", "r²SCAN DFPT permittivity and Born charges with their ground state (6 atoms, 160 k-points, further k-points of its own for the field's response): 7 s on 4 vCPUs (AMD EPYC).", "r²SCAN+rVV10 single point with band energies, 5 runs (6 atoms, 160 k-points): from 4 s (bands at 1 k-point) to 9 s (bands at 17 k-points) on 4 vCPUs (Intel Xeon), summing to 35 s.", "r²SCAN+rVV10 single point with band energies (6 atoms, 160 k-points, bands at 393 k-points): 5 s on 16 vCPUs (Intel Xeon).", "Together these used 6.0 vCPU-minutes."]}}